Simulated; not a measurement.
{"formula": "TlNbO3", "space_group": "R-3", "property": "electric field gradients and quadrupole couplings", "method": {"name": "r²SCAN+rVV10", "program": "dft", "known_error": "In our tests on 74 crystals, 83 quadrupole couplings of various elements lay typically 10% from the measured ones, and within 25% four times in five, though small ones can be far off."}, "notes": ["The gradients are for atoms at rest. Vzz is the tensor's principal value of largest size. A coupling is the size of eQVzz/h, for the isotope's tabulated quadrupole moment Q (Stone, IAEA, INDC(NDS)-0833, 2021).", "Spin–orbit coupling is left out, which can move the gradients at and beside Tl. In our tests it moved some heavy elements' by next to nothing, and Bi's in Bi₂Se₃ by over half.", "We haven't compared a gradient at Tl with measurement, so the known error doesn't cover it.", "The remaining notes are on the crystal's structure and ground state.", "The gap in r²SCAN+rVV10 is typically 20 to 30% too narrow, by our tests.", "With spin–orbit coupling a gap in r²SCAN+rVV10 is usually too narrow, so it needn't be nearer the real one than the gap without."], "caution": "Some of these results are doubtful; see the notes after them.", "values": {"sites": {"Tl": {"Vzz_1e21_V_per_m2": -4.09, "asymmetry": 0.0}, "Nb": {"Vzz_1e21_V_per_m2": 1.04, "asymmetry": 0.0, "Vzz_axis": "along c", "isotope": "93Nb", "quadrupole_coupling_size_MHz": 8.05, "highest_NQR_line_MHz": 1.34}, "O": {"Vzz_1e21_V_per_m2": 1.66, "asymmetry": 0.88, "isotope": "17O", "quadrupole_coupling_size_MHz": 1.03, "highest_NQR_line_MHz": 0.277}}}, "structure": {"cell": {"a": 5.378, "c": 19.835}, "sites": [["Tl", "6c", 0, 0, 0.1294], ["Nb", "6c", 0, 0, 0.3428], ["O", "18f", 0.0044, 0.3987, 0.9435]], "relaxed_in": "r²SCAN+rVV10", "starting_structure": "a calculated one from the Alexandria database"}, "ground_state": {"method": "r²SCAN+rVV10", "program": "dft", "energy_above_hull_meV_per_atom": 18, "magnetic_order": "none"}, "notes_on_the_results": {"notes": ["By Löwdin's projections, Nb's d orbitals hold 3.05 electrons, and dxy + dx²−y² − (dxz + dyz)/2 − dz² is +0.06, with z along the axis of Vzz. These counts move charge from anions to cations, so they compare only between sites with like neighbours, and to about 0.03 electron. A positive imbalance makes Vzz more positive, but uneven p orbitals, which aren't counted, often outweigh it.", "Where the asymmetry is near 1, Vzz's sign and axis say little.", "The remaining notes are on the crystal's structure and ground state.", "The crystal lies 18 meV per atom above another structure of this formula, one from the Materials Project in space group P1."]}, "run_times": {"this_property": ["r²SCAN+rVV10 single point with electric field gradients (10 atoms, 245 k-points): 29 s on 4 vCPUs (Intel Xeon).", "r²SCAN+rVV10 single point (10 atoms, 245 k-points): 32 s on 4 vCPUs (Intel Xeon).", "Together these used 4.1 vCPU-minutes."]}}